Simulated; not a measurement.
{"formula": "Cs2TlAgBr6", "space_group": "Fm-3m", "property": "relaxed structure and ground state", "method": {"name": "r²SCAN", "program": "ABINIT 10.8.3", "in_general": "The crystal is relaxed with density functional theory in ABINIT, a plane-wave PAW code, using r²SCAN, a meta-GGA functional, with spin. DFT starts from a learned potential's guess (PET-MAD or PET-OMat) where that lies near the starting structure, and from the starting structure too where the guess goes far. A few collinear magnetic orders are tried wherever a moment survives, and the relaxation keeps the starting symmetry unless such an order lowers it. All this is at 0 K, for perfectly ordered crystals, without zero-point energy, spin–orbit coupling, a Hubbard U or long-range dispersion forces. ABINIT's PAW files are the JTH set, which was made with PBE."}, "structure": {"cell": {"a": 11.155}, "sites": [["Cs", "8c", 0.25, 0.25, 0.25], ["Tl", "4a", 0, 0, 0], ["Ag", "4b", 0.5, 0.5, 0.5], ["Br", "24e", 0.2523, 0, 0]], "relaxed_in": "r²SCAN", "starting_structure": "a calculated one from the Materials Project", "before_relaxation": {"space_group": "Fm-3m", "cell": {"a": 11.148}, "sites": [["Cs", "8c", 0.25, 0.25, 0.25], ["Tl", "4a", 0, 0, 0], ["Ag", "4b", 0.5, 0.5, 0.5], ["Br", "24e", 0.2515, 0, 0]]}}, "values": {"volume_Å3_per_atom": 34.7, "density_g_per_cm3": 5.06, "formation_energy_eV_per_atom": -1.215, "band_gap_eV": 0.0, "magnetic_order": "none"}, "notes_on_the_results": {"notes": ["Relaxed Cs₂TlAgBr₆: space group Fm-3m, 10 atoms in the primitive cell, 34.70 Å³ per atom, 5.06 g/cm³", "Neighbours: Cs has 12 Br at 3.94 Å [CsBr₁₂ cuboctahedron]. Tl has 6 Br at 2.81 Å [TlBr₆ octahedron]. Ag has 6 Br at 2.76 Å [AgBr₆ octahedron]. Br has 1 Ag at 2.76 Å, 1 Tl at 2.81 Å (Ag–Br–Tl 180°) and 4 Cs at 3.94 Å.", "Formation energy: −1.215 eV per atom, from bcc Cs (space group Im-3m), hcp Tl (space group P6_3/mmc), fcc Ag (space group Fm-3m) and solid Br₂ (space group Cmce).", "Magnetism: no moments. No lower state came from starting with parallel spins.", "Band gap (r²SCAN): none, as the valence and conduction bands overlap, by at least 0.20 eV. The density of states at the Fermi level, averaged over about 0.1 eV, is 0.17 per eV per atom."]}, "run_times": {"this_calculation": ["ABINIT, r²SCAN single point, 4 runs (10 atoms): from 2.1 min (4×4×4 k-mesh, light settings) to 3.6 min (5×5×5 k-mesh) on 16 vCPUs, summing to 11 min.", "The learned potential PET-OMat, finite-difference Hessian to precondition DFT's relaxation, 2 runs (10 atoms): 9 to 11 s each on 4 vCPUs.", "ABINIT, r²SCAN relaxation, 2 runs (10 atoms): 7.3 min (5×5×5 k-mesh, 4 steps) and 8.1 min (4×4×4 k-mesh, 3 steps) on 16 vCPUs (AMD EPYC).", "ABINIT, r²SCAN single point with band energies (10 atoms, 5×5×5 k-mesh, bands at 125 k-points): 14 min on 16 vCPUs (AMD EPYC).", "Together these used 11 vCPU-hours."]}}